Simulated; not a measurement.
{"formula": "LaV2Al20", "space_group": "Fd-3m", "property": "relaxed structure and ground state", "method": {"name": "r²SCAN+D4", "program": "dft", "in_general": "The crystal is relaxed with density functional theory in a plane-wave PAW code, using r²SCAN+D4, with spin. That is r²SCAN, a meta-GGA functional, with the D4 correction for dispersion forces. DFT starts from a learned potential's guess (PET-MAD or PET-OMat) where that lies near the starting structure, and from the starting structure too where the guess goes far. A few collinear magnetic orders are tried wherever a moment survives, and the relaxation keeps the starting symmetry unless such an order lowers it. All this is at 0 K, for perfectly ordered crystals, without zero-point energy, spin–orbit coupling or a Hubbard U. D4 adds an attraction between pairs of atoms, whose strength goes by their elements, their numbers of neighbours and their estimated charges, and a term for triples. For many elements the pairs' strength can change abruptly with the number of neighbours, which put steps of up to 40 meV per atom in the energies of their measured crystals as we scaled the cells. Such steps turned up with Be, Na, Mg, K, Ca, Cr, Mn, Fe, Co, Ni, Rb, Sr, Tc, Ru, Pd, In, Sn, Cs, Ba, Eu, Re, Os, Tl and Pb, though seldom with some of them. Smaller ones, of up to about 7 meV per atom, also turned up with some of the other elements, most often Mo and W."}, "structure": {"origin_choice": 2, "cell": {"a": 14.437}, "sites": [["La", "8a", 0.125, 0.125, 0.125], ["V", "16d", 0.5, 0.5, 0.5], ["Al", "16c", 0, 0, 0], ["Al", "48f", 0.4875, 0.125, 0.125], ["Al", "96g", 0.0584, 0.0584, 0.3268]], "relaxed_in": "r²SCAN+D4", "starting_structure": "a measured one from the Crystallography Open Database", "before_relaxation": {"space_group": "Fd-3m", "origin_choice": 2, "cell": {"a": 14.623}, "sites": [["La", "8a", 0.125, 0.125, 0.125], ["V", "16d", 0.5, 0.5, 0.5], ["Al", "16c", 0, 0, 0], ["Al", "48f", 0.4871, 0.125, 0.125], ["Al", "96g", 0.0586, 0.0586, 0.3264]]}}, "values": {"volume_Å3_per_atom": 16.35, "density_g_per_cm3": 3.45, "formation_energy_eV_per_atom": -0.222, "band_gap_eV": 0.0, "magnetic_order": "none"}, "measured": ["Measured at 293 K: a = 14.623 Å (Kangas et al., Journal of Solid State Chemistry, 2012; COD 1562867). The relaxed volume is 3.8% smaller. In the measured cell, the relaxed fractional coordinates put every atom within 0.01 Å of its measured place."], "notes_on_the_results": {"notes": ["Relaxed LaV₂Al₂₀: space group Fd-3m, 46 atoms in the primitive cell, 16.35 Å³ per atom, 3.45 g/cm³", "Neighbours: La has 16 Al (4 at 3.13 and 12 at 3.22 Å). V has 12 Al (6 at 2.56 and 6 at 2.77 Å) [icosahedron]. Al1 has 12 Al at 3.10 Å and 2 La at 3.13 Å. Al2 has 2 V at 2.56 Å and 10 Al (2 at 2.69, 4 at 2.81 and 4 at 2.82 Å). Al3 has 10 Al at 2.69 to 3.10 Å, 1 V at 2.77 Å and 1 La at 3.22 Å.", "Formation energy: −0.222 eV per atom, from double hcp La (space group P6_3/mmc), bcc V (space group Im-3m) and fcc Al (space group Fm-3m).", "Magnetism: no moments. No lower state came from starting with parallel or opposed spins.", "Band gap (r²SCAN+D4): none, so it is a metal. The density of states at the Fermi level, averaged over about 0.1 eV, is 0.35 per eV per atom."]}, "run_times": {"this_calculation": ["The learned potential PET-OMat, first guess at the structure, which DFT may not use (46 atoms): 14 s on 4 vCPUs (AMD EPYC).", "r²SCAN+D4 single point (46 atoms, 16 k-points, spin-polarised): 22 s on 4 vCPUs (AMD EPYC).", "r²SCAN+D4 single point, 6 runs: from 7 s (46 atoms, 5×5×5 k-mesh) to 61 s (92 atoms, 32 k-points, spin-polarised, light settings) on 16 vCPUs, summing to 2.4 min.", "r²SCAN+D4 relaxation (46 atoms, 4×4×4 k-mesh, 5 steps): 12 s on 16 vCPUs (AMD EPYC).", "r²SCAN+D4 single point with band energies (46 atoms, 4×4×4 k-mesh, bands at 32 k-points): 13 s on 16 vCPUs (AMD EPYC).", "Together these used 47 vCPU-minutes."]}}